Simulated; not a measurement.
{"formula": "Ba4PdCu", "space_group": "P2/m", "property": "electric field gradients and quadrupole couplings", "method": {"name": "r²SCAN+rVV10", "program": "our DFT code", "known_error": "In our tests on 74 crystals, none a known magnet or with a U, 83 quadrupole couplings lay typically 10% from the measured ones, but small ones can be far off, and in four salts with nearly degenerate d orbitals Fe's Mössbauer splittings were mostly 1.6 to 3 times too large."}, "notes": ["The gradients are for atoms at rest. Vzz is the tensor's principal value of largest size. A coupling is the size of eQVzz/h, for the isotope's tabulated quadrupole moment Q (Stone, IAEA, INDC(NDS)-0833, 2021). A site's number counts its element's sites in the structure's order.", "The gradient at Pd is what is left of large parts that cancel. In our repeats of gradients over 0.3 × 10²¹ V/m² that passed our other checks, our DFT code's and VASP's sizes differed by over a quarter at 3 of 36 sites of Pd and 12 of 55 of Pt.", "The gradients are those of the magnetic state, whose order, uneven filling of the orbitals or slight distortion can give a site a gradient or an asymmetry that the structure's symmetry forbids. Where it makes a site's atoms differ, the largest is given. An NQR line leaves out the hyperfine field of that order, which would split it."], "caution": "Some of these results are doubtful; see the notes after them.", "structure": {"cell": {"a": 7.763, "b": 4.611, "c": 8.042, "beta": 110.43}, "sites": [["Ba", "2m", 0.2362, 0, 0.7536], ["Ba", "2n", 0.239, 0.5, 0.241], ["Pd", "1a", 0, 0, 0], ["Cu", "1f", 0, 0.5, 0.5]], "relaxed_in": "r²SCAN+rVV10", "starting_structure": "a calculated one from the Alexandria database"}, "values": {"sites": {"Ba1": {"Vzz_1e21_V_per_m2": 2.41, "asymmetry": 0.54, "isotope": "137Ba", "quadrupole_coupling_size_MHz": 13.8, "highest_NQR_line_MHz": 7.21}, "Ba2": {"Vzz_1e21_V_per_m2": 2.56, "asymmetry": 0.17, "isotope": "137Ba", "quadrupole_coupling_size_MHz": 14.6, "highest_NQR_line_MHz": 7.33}, "Pd": {"Vzz_1e21_V_per_m2": -1.39, "asymmetry": 0.43, "isotope": "105Pd", "quadrupole_coupling_size_MHz": 22.2, "highest_NQR_line_MHz": 6.44}, "Cu": {"Vzz_1e21_V_per_m2": -1.23, "asymmetry": 0.5, "Vzz_axis": "at 76° to its shortest bond (to Ba)", "isotope": "63Cu", "quadrupole_coupling_size_MHz": 6.52, "highest_NQR_line_MHz": 3.39}}}, "ground_state": {"method": "r²SCAN+rVV10", "program": "our DFT code", "energy_above_hull_meV_per_atom": 57, "magnetic_order": "ferromagnetic", "kind_of_order_is_decided_in_this_method": false}, "notes_on_the_results": {"notes": ["By Löwdin's projections, Cu's d orbitals hold 9.78 electrons, and dxy + dx²−y² − (dxz + dyz)/2 − dz² is −0.01, with z along the axis of Vzz. These counts move charge from anions to cations, so they compare only between sites with like neighbours, and to about 0.03 electron. A positive imbalance makes Vzz more positive, but uneven p orbitals, which aren't counted, often outweigh it.", "At Ba1, Ba2 and Pd, a coarser mesh of k-points may change the gradient by up to a quarter, or by 0.04 × 10²¹ V/m² where it is small.", "The remaining notes are on the crystal's structure and ground state.", "The magnetic order is undecided, since no order with opposed spins was tried. DFT often gives a metal weak moments that the real one lacks, so this one's may not be real."]}, "run_times": {"this_property": ["Our DFT code, r²SCAN+rVV10 single point with electric field gradients, 2 runs (6 atoms, spin-polarised): 99 s (686 k-points) and 4.1 min (1,458 k-points) on 16 vCPUs (AMD EPYC).", "Our DFT code, r²SCAN+rVV10 single point (6 atoms, 336 k-points, spin-polarised): 88 s on 16 vCPUs (AMD EPYC).", "Together these used 1.9 vCPU-hours."]}}